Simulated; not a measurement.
{"formula": "BiScWO6", "space_group": "P-31c", "property": "relaxed structure and formation energy", "method": {"name": "r²SCAN", "program": "dft", "known_error": "On oxides and halides in our tests, it missed measured formation enthalpies by 0.07 eV per atom and volumes by 1% on average. Its competing phases and elements may have used one too. Put on one zero, their energies agreed within 0.13 meV per atom in nine of ten, but about one magnetic run in fifty ended in another state."}, "notes": ["A learned potential took the relaxation's first steps, and DFT finished it. No distortion of lower symmetry was looked for, except any that an order of spins or orbitals brings, so the crystal may be unstable against one.", "The values with spin–orbit coupling rest on a further run, with no atom moved. All the others leave it out. In our tests on four compounds of Pb, formation energies lay 0.12 eV per atom below measured enthalpies on average without the coupling, and 0.03 below with it.", "The hull is built from a list of measured and predicted phases of these elements, in the same method. Most of those were relaxed by a learned potential and then loosely by DFT, which in a few left the potential's cell as it was.", "In our tests the cohesive energies of 22 transition metals missed by 0.4 eV per atom on average, and a compound carries its elements' errors in proportion.", "Without spin–orbit coupling, which lowers free atoms of Tl, Pb, Bi and Po, the cohesive energy is too high.", "The formation energy is relative to rhombohedral Bi, hcp Sc (ferromagnetic in r²SCAN, unlike the real metal; the moments lower that metal by about 40 meV per Sc atom), bcc W and O₂ molecules.", "Our list of phases has no other structure of this formula, so none was compared.", "The gap in r²SCAN is typically 20 to 30% too narrow, by our tests.", "With spin–orbit coupling a gap in r²SCAN is usually too narrow, so it needn't be nearer the real one than the gap without."], "values": {"formation_energy_eV_per_atom": -2.485, "energy_above_hull_meV_per_atom": 41, "cohesive_energy_eV_per_atom": 5.97, "band_gap_eV": 1.82, "gap_is_direct": false, "least_direct_gap_eV": 2.39, "density_g_per_cm3": 7.41, "volume_Å3_per_atom": 13.29, "magnetic_order": "none", "formation_energy_with_spin_orbit_eV_per_atom": -2.418, "band_gap_with_spin_orbit_eV": 1.57, "least_direct_gap_with_spin_orbit_eV": 2.0, "dimensions_of_bonding": 3, "is_polar": false, "nearest_neighbours_Å": {"W–O": 1.92, "Sc–O": 2.09, "Bi–O": 2.38}, "neighbours": {"Bi": "6 O at 2.38 Å [BiO₆ octahedron]", "Sc": "6 O at 2.09 Å [ScO₆ octahedron, angles 76 to 96°]", "W": "6 O at 1.92 Å [WO₆ octahedron, angles 84 to 92°]", "O": "1 W at 1.92 Å, 1 Sc at 2.09 Å (W–O–Sc 100°) and 1 Bi at 2.38 Å"}, "shortest_distances_of_other_pairs_Å": {"Sc–W": 3.07, "Bi–Sc": 3.92, "Bi–W": 3.92}, "lowest_mixture_of_other_formulas": [{"formula": "Sc2WO6", "space_group": "P321", "share_of_atoms": 0.5, "formation_energy_eV_per_atom": -3.208, "structure_is_by_analogy": true}, {"formula": "Bi2WO6", "space_group": "Pca2_1", "share_of_atoms": 0.5, "formation_energy_eV_per_atom": -1.844, "structure_is_from": "the Materials Project"}], "energy_above_that_mixture_meV_per_atom": 41}, "structure": {"cell": {"a": 5.317, "c": 9.769}, "sites": [["Bi", "2b", 0, 0, 0], ["Sc", "2c", "1/3", "2/3", 0.25], ["W", "2d", "2/3", "1/3", 0.25], ["O", "12i", 0.0239, 0.377, 0.6402]], "relaxed_in": "r²SCAN", "before_relaxation": {"source": "a calculated one from the Alexandria database", "space_group": "P-31c", "cell": {"a": 5.385, "c": 9.885}, "sites": [["Bi", "2b", 0, 0, 0], ["Sc", "2c", "1/3", "2/3", 0.25], ["W", "2d", "2/3", "1/3", 0.25], ["O", "12i", 0.0218, 0.3743, 0.6402]]}}, "notes_on_the_results": {"notes": ["Through its 6 O, Bi shares corners with 6 Sc and 6 W. Through its 6 O, Sc shares edges with 3 W, and corners with 6 Bi. Through its 6 O, W shares edges with 3 Sc, and corners with 6 Bi.", "No moments survive from a start with parallel spins.", "The band gap is indirect, from Γ to M. The least direct gap lies at Γ."]}, "run_times": {"relaxation_and_ground_state": ["The learned potential PET-MAD, first guess at the structure, which DFT may not use (18 atoms): 11 s on 4 vCPUs (Intel Xeon).", "r²SCAN single point, 3 runs (18 atoms): from 7 s (32 k-points) to 11 s (196 k-points) on 4 vCPUs (AMD EPYC), summing to 29 s.", "r²SCAN relaxation (18 atoms, 48 k-points, 6 steps): 15 s on 4 vCPUs (AMD EPYC).", "r²SCAN single point with band energies (18 atoms, 48 k-points, bands at 52 k-points): 8 s on 16 vCPUs (AMD EPYC).", "r²SCAN single point with band energies (18 atoms, 48 k-points, bands at 9 k-points): 9 s on 4 vCPUs (AMD EPYC).", "r²SCAN+SOC single point with band energies, 2 runs (18 atoms, 32 k-points): 9 s (bands at 10 k-points) and 15 s (with a search for the band edges over many further k-points) on 16 vCPUs (AMD EPYC).", "Together these used 13 vCPU-minutes."]}}